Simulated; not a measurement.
{"step": "Al(CH2CHCH2)(CH3)2* → Al(CH2CHCH2)(CH3)* + CH3*", "face": "CoAl(110)", "about": "Part of a network of reactions for the thermal atomic layer deposition of CoAl on itself. The slab was cut from the crystal at rev-vdW-DF2's lattice (a = 2.839 Å), and is 6.2 Å thick, with its lowest 50% of atoms held and Al and Co outermost. It's the face that NiAl and RhAl have lowest in rev-vdW-DF2, and its surface energy is 5% above that of CoAl's own lowest, (210), at the middle of the film's range of chemical potentials. In rev-vdW-DF2's tests of this slab with Cl, CO and an adatom, a finer k-mesh than the energies' moved an energy of adsorption by up to 0.02 eV (0.8%), a wider cell (where the site was the same) by 0.006 eV (0.3%), and more held layers by 0.04 eV (1.9%), where the percentages are of those energies' mean size. The clean slab has no moment in rev-vdW-DF2, but r²SCAN+rVV10 has a magnetic state that is 41 meV an atom lower, which isn't used.", "method": "Plane-wave PAW DFT in our DFT code. rev-vdW-DF2 made the structures and vibrations, from starts that learned potentials proposed, and r²SCAN+rVV10, optB88-vdW and RPBE are single points on those structures. optB88-vdW is close kin to rev-vdW-DF2, so their agreement shows little, and RPBE has no dispersion, so it binds large fragments too weakly. A star marks what is adsorbed. Each fragment is alone in its cell on a clean face, where a film that grows is crowded and rough. Energies are electronic, with no zero-point energy unless they say so. The slab is Al32Co32, with its lowest 32 atoms held, in a cell of 0.91 nm² by 22.5 Å, with a dipole correction. Its k-mesh is 2×2 shifted for structures and 3×3 shifted for energies, which are extrapolated from a Gaussian smearing of 0.2 eV. Each energy had a search for lower electronic states. rev-vdW-DF2's also tested for a magnet, and the other methods have spin only where it found one. Wavenumbers are with the slab held still, so by the reduced mass the stretch of a bond to one of its atoms is too low, by up to about half where that atom is much the lighter. Reactants and products are each at their lowest found, and apart, from runs that aren't among those timed here. Free molecules and solids were relaxed in rev-vdW-DF2 too, in cells and meshes of their own, and each method has one cutoff for them and the slab. Atoms count as bonded within 1.22 times the sum of their covalent radii plus 0.1 Å, and hollows of different stacking aren't told apart.", "search": "The learned potential PET-MAD began 18 scans and 40 guesses with the bonds half made, and refined the lowest, which it also tried at 24 other places. Another learned potential climbed from 32 copies of the lowest tops. A second search began from a low pose of Al(CH2CHCH2)(CH3)2* that DFT had relaxed, and DFT also tried pulling that apart. DFT tried 3 of the lowest paths, and a lower one may exist. Moves between sites and conformers are taken to be faster than the step. One calculator jumped between all these structures, which is the likely cause of any warning on its trajectory's energy.", "known_errors": ["Against 15 barriers of small molecules on Ru, Rh, Ir and NiAl, derived from measurements (three are those of functionals that match molecular beams, one of them RPBE), the mean absolute error was 0.41 eV (46% of the mean size) in rev-vdW-DF2, 0.50 (55%) in r²SCAN+rVV10, 0.35 (39%) in optB88-vdW and 0.16 (18%) in RPBE. On average rev-vdW-DF2 put the 7 from the gas 0.56 eV (77%) too low, the 5 splittings on the surface 0.29 eV (31%) too low and the 3 recombinations 0.28 eV (22%) too high. In rev-vdW-DF2, 29 differences between them of over 0.2 eV (0.87 on average) were 58% off, and 86% had the right sign. So rev-vdW-DF2 missed our pass mark (0.2 eV and 25%, with differences under 50% off and 85% right in sign). RPBE met it. Trends between faces are barely tested. No measured case had a halogen, a precursor or a large ligand, or was on Mo or a silicide.", "In all 26 whole reactions that were checked against tabulated enthalpies (of metal halides, carbonyls and RuO₄), all four methods put the way from the gaseous precursor to the film too far uphill, by a mean 1.6 to 1.9 eV a molecule (47% to 57% of the mean size). Their spread doesn't show this error, and how it's shared among the steps is unknown.", "A random 162 steps were searched again on PET-MAD alone, about three times as hard and from another seed. In rev-vdW-DF2 its top was over 0.1 eV lower (about 14% of a typical barrier) in 24, and that much higher in 11. Only 10 of the lower ones were converged saddles that lead to the products, and those were at most 0.5 eV lower.", "As a test of the program alone, VASP made r²SCAN+rVV10 single points on the same structures for 1099 steps of smaller fragments without spin. Its barriers differed from our DFT code's by a mean 0.004 eV (0.6% of their mean size), and by at most 0.03."], "outcome": "The top is a saddle that was converged on DFT's forces, with a negative curvature along its mode. DFT relaxations from its two sides gave the structures before and after it. Those could stop at 0.05 eV/Å, so either may be a shelf and no true minimum.", "top_above_the_reactants_eV": {"rev-vdW-DF2": 0.36, "r²SCAN+rVV10": 0.22, "optB88-vdW": 0.43, "RPBE": 0.53, "range": "0.31 eV, 81% of their mean size (0.21 eV without RPBE)"}, "top_above_the_free_molecule_eV": {"rev-vdW-DF2": -2.34, "r²SCAN+rVV10": -2.73, "optB88-vdW": -2.14, "RPBE": -0.72, "range": "2.01 eV, 101% of their mean size (0.59 eV without RPBE)", "signs": "agree"}, "reaction_energy_eV": {"rev-vdW-DF2": -0.48, "r²SCAN+rVV10": -0.71, "optB88-vdW": -0.32, "RPBE": -0.33, "range": "0.39 eV, 85% of their mean size (0.39 eV without RPBE)", "signs": "agree"}, "rates": {"about": "By transition-state theory, at kT/h over the highest in free energy of the top and the two sides, with no tunnelling, diffusion or count of equivalent paths. Where two fragments meet, a constant is per site, and is to be multiplied by both coverages. The adsorbate's atoms vibrate harmonically on a rigid slab, with imaginary modes and those under 50 cm⁻¹ raised to that, which understates the entropy of what is loosely bound.", "°C": [200, 300, 400], "forward": {"rev-vdW-DF2_zero_point_change_to_the_top_eV": -0.03, "rev-vdW-DF2_prefactor_over_the_top_at_300_°C_per_s": "4.2e+11", "log10_rate_constant_per_s": {"rev-vdW-DF2": [8.1, 8.8, 9.2], "r²SCAN+rVV10": [9.7, 10.0, 10.3], "optB88-vdW": [7.4, 8.2, 8.7], "RPBE": [6.4, 7.3, 7.9], "range": [3.3, 2.7, 2.4], "range_without_RPBE": [2.3, 1.8, 1.6]}}, "backward": {"rev-vdW-DF2_zero_point_change_to_the_top_eV": -0.01, "rev-vdW-DF2_prefactor_over_the_top_at_300_°C_per_s": "4.1e+12", "log10_rate_constant_per_s": {"rev-vdW-DF2": [3.7, 5.3, 6.4], "r²SCAN+rVV10": [2.8, 4.5, 5.7], "optB88-vdW": [4.7, 6.1, 7.1], "RPBE": [3.5, 5.1, 6.3], "range": [1.9, 1.6, 1.4], "range_without_RPBE": [1.9, 1.6, 1.4]}}, "from_the_gas": {"about": "Of an ideal gas that is trapped at every collision, and then either leaves or takes this step, on 15 sites a nm².", "collisions_per_site_and_s_at_10_Pa": [8200.0, 7400.0, 6800.0], "log10_chance_per_collision": {"rev-vdW-DF2": [0.0, 0.0, 0.0], "r²SCAN+rVV10": [0.0, 0.0, 0.0], "optB88-vdW": [0.0, 0.0, 0.0], "RPBE": [0.0, -0.5, -1.3], "range": [0.0, 0.5, 1.3], "range_without_RPBE": [0.0, 0.0, 0.0]}}}, "in_rev-vdW-DF2": {"apart": {"Al(CH2CHCH2)(CH3)2*": "Al to 2 Al and 2 Co; C to 1 Co (×3)", "Al(CH2CHCH2)(CH3)*": "Al to 2 Al and 2 Co; C to 1 Co (×3)", "CH3*": "C to 1 Al and 2 Co"}, "along_the_path": {"before": {"eV_against_the_top_on_the_structures_mesh": -0.39, "parting_Al1–C10_Å": 2.0, "bonded": "Al to 2 Al and 2 Co; C to 1 Co (×3)"}, "top": {"eV_against_the_top_on_the_structures_mesh": 0.0, "parting_Al1–C10_Å": 2.36, "bonded": "Al to 2 Al and 2 Co; C to 1 Co (×3); C to 1 Al"}, "after": {"eV_against_the_top_on_the_structures_mesh": -0.72, "parting_Al1–C10_Å": 3.67, "bonded": "Al to 2 Al and 2 Co; C to 1 Co (×3); C to 1 Al and 2 Co"}}, "at_the_top": {"bonds_to_the_slab_Å": {"Al1–Co(s)": [2.31, 2.57], "Al1–Al(s)": [2.57, 3.02], "C2–Co(s)": [2.09], "C5–Co(s)": [2.11], "C7–Co(s)": [2.05], "C10–Al(s)": [2.2]}, "own_bonds_Å": {"Al1–C2": 2.45, "C2–C5": 1.49, "C5–C7": 1.43, "Al1–C10": 2.36, "Al1–C14": 1.97}, "bader_charge_e": -0.24, "bader_charges_e": {"Al1": 1.94, "C2": -0.32, "C5": -0.19, "C7": -0.2, "C10": -0.78, "C14": -0.7}, "work_function_eV": {"clean": 5.0, "with_it": 4.26}, "d_band_centre_of_the_bonded_atoms_when_clean_eV": -0.72, "largest_move_of_a_slab_atom_Å": 0.26, "wavenumbers_cm-1": "166i 87 92 111 122 123 145 149 166 186 255 276 318 352 380 421 487 529 589 631 651 662 668 739 887 895 930 1023 1101 1155 1179 1206 1214 1290 1335 1355 1392 1400 1405 1432 2511 2844 2875 2925 2929 2950 2968 2972 3000 3006 3055", "structure_Å": "Al1 0.00 0.00 1.82; C2 1.61 1.83 2.06; H3 0.75 1.86 2.76; H4 2.39 1.21 2.53; C5 2.07 3.23 1.87; H6 1.33 4.00 2.16; C7 3.45 3.62 1.98; H8 3.66 4.63 2.36; H9 4.15 2.87 2.35; C10 -1.92 1.35 2.05; H11 -2.00 0.58 2.84; H12 -3.01 1.41 1.74; H13 -1.72 2.32 2.54; C14 0.29 -0.67 3.64; H15 1.31 -1.10 3.73; H16 0.17 0.09 4.42; H17 -0.42 -1.49 3.84; Al(s) -1.17 1.37 -0.02; Al(s) 2.14 -1.03 -0.05; Co(s) 1.33 1.32 0.05; Co(s) -0.33 -1.02 -0.23; Co(s) 2.94 3.61 -0.01"}}, "notes": ["No barrier was sought between the gas and its adsorbed state."], "doubts": ["Some of these results are doubtful; see the notes after them."], "notes_on_the_results": {"doubts": ["Al(CH2CHCH2)(CH3)2* is 0.43 eV higher in rev-vdW-DF2 in the lowest pose found with no bond past the usual limit."]}, "run_times": ["a search for a fragment's poses with the learned potential PET-MAD (81 atoms): 1,116 s on 16 vCPUs (Intel Xeon).", "a search for a step's saddles with the learned potential PET-MAD, 2 runs (81 atoms): 701 to 945 s each on 16 vCPUs (AMD EPYC).", "rev-vdW-DF2 search for a saddle and its ends in our DFT code, with the learned potential PET-MAD choosing the steps, 4 runs (81 atoms): 400 to 1,511 s each on 16 vCPUs (AMD EPYC, Intel Xeon).", "rev-vdW-DF2 relaxation of a slab in our DFT code (64 atoms): 17 s on 16 vCPUs (AMD EPYC).", "rev-vdW-DF2 single point on a slab in our DFT code, with a search for lower electronic states, 3 runs (64 to 81 atoms): 11 to 603 s each on 16 vCPUs (AMD EPYC).", "r²SCAN+rVV10 single point on a slab in our DFT code, with a search for lower electronic states, 2 runs (64 to 81 atoms): 62 to 172 s each on 16 vCPUs (AMD EPYC, Intel Xeon).", "optB88-vdW single point on a slab in our DFT code, with a search for lower electronic states, 2 runs (64 to 81 atoms): 23 to 64 s each on 16 vCPUs (AMD EPYC, Intel Xeon).", "RPBE single point on a slab in our DFT code, with a search for lower electronic states, 2 runs (64 to 81 atoms): 15 to 18 s each on 16 vCPUs (AMD EPYC).", "searches for saddles and their ends with a learned potential, and not DFT (81 atoms): 17 s on one shared H100.", "rev-vdW-DF2 force constants of an adsorbate by finite differences in our DFT code, 3 runs (81 atoms): 239 to 1,035 s each on 16 vCPUs (AMD EPYC, Intel Xeon)."]}